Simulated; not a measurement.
{"formula": "Pd7InSe2", "space_group": "I4/mmm", "property": "plasma frequency and Fermi velocity", "method": {"name": "r²SCAN", "program": "The DFT code and BoltzTraP2 26.3.1", "known_error": "In our tests on 28 metals, its plasma frequencies missed the measured ones by 13% in the median and were mostly too high, most of all in the magnets Fe and FeSn, at 1.7 and 2.6 times the measured."}, "caution": "Some of these results are doubtful; see the notes after them.", "structure": {"cell": {"a": 4.082, "c": 20.321}, "sites": [["Pd", "2a", 0, 0, 0], ["Pd", "4d", 0, 0.5, 0.25], ["Pd", "8g", 0, 0.5, 0.0961], ["In", "2b", 0, 0, 0.5], ["Se", "4e", 0, 0, 0.1715]], "relaxed_in": "r²SCAN", "starting_structure": "a calculated one from the Alexandria database"}, "values": {"plasma_frequency_eV": null, "rms_fermi_velocity_1e5_m_per_s": null, "resistivity_times_mean_free_path_1e-16_ohm_m2": null}, "ground_state": {"method": "r²SCAN", "program": "dft", "energy_above_hull_meV_per_atom": 58, "magnetic_order": "none"}, "notes_on_the_results": {"notes": ["The sums over the Fermi surface are at 300 K, without spin–orbit coupling. The plasma frequency is Drude's, unscreened. All electrons are taken to have one mean free path λ, which isn't calculated. Correlations that make electrons heavier are left out. The figures below failed a check, so they are only a guide, and aren't given as values.", "The plasma frequency is 3.26 eV in the ab plane and 3.31 along c, with a root mean square of 3.27. The root-mean-square velocity is 3.38 × 10⁵ m/s. On their own k-mesh, these sums have 0.61 states per eV and atom at the Fermi level.", "The resistivity times λ is 16.0 × 10⁻¹⁶ Ω m² in the ab plane and 20.7 along c, with a harmonic mean of 17.3.", "These figures fail our check of the slopes at some points, where the interpolated ones are about 7% too shallow."]}, "run_times": {"this_property": ["r²SCAN single point with band energies (10 atoms, 256 k-points, bands at 60 k-points): 21 s on 4 vCPUs (AMD EPYC).", "r²SCAN single point with band energies, 31 runs (10 atoms, 256 k-points): from 9 s (bands at 157 k-points) to 36 s (bands at 1,068 k-points) on 16 vCPUs (AMD EPYC), summing to 13 min.", "BoltzTraP2, band interpolation and Boltzmann transport, 5 runs (10 atoms, 7 bands): from 4 s (60 irreducible k-points) to 26 s (2,044 irreducible k-points) on 4 vCPUs (AMD EPYC), summing to 50 s.", "BoltzTraP2, band interpolation and Boltzmann transport, 2 runs (10 atoms, 7 bands): 2.4 min (5,928 irreducible k-points) and 19 min (14,949 irreducible k-points) on 32 vCPUs (AMD EPYC).", "Together these used 15 vCPU-hours."]}}